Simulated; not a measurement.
{"property": "hyperfine couplings of a paramagnetic defect, as ESR and ENDOR would see them", "host": "β-Si₃N₄", "formula": "Si3N4", "defect": "Rh on a site of Si", "symbol": "Rh_Si", "charge": -1, "spin_S": "1", "method": "Every coupling is calculated by DFT, and not measured, in the plane-wave PAW program VASP 6.6.1 (a patched build), with the tensors as in Szász, Hornos, Marsman and Gali (Phys. Rev. B 88, 075202). Each is under its method's name: the screened hybrid HSE06; DD-PBE0, an unscreened hybrid with a share of 1/ε∞ = 0.248 of exact exchange (with ε∞ from r²SCAN in our DFT code); the meta-GGA r²SCAN; or the GGA PBEsol. With less exact exchange a trapped carrier tends to spread further. The cell has 168 sites, on r²SCAN's lattice from our DFT code, with the Γ point alone, a cutoff of 400 eV and the PAW files N, Rh_sv_GW and Si_GW. The starting structure and the spin came from an earlier search over sites, shapes and spins, in r²SCAN and HSE06 in our DFT code. HSE06 relaxed it at that spin, aiming at forces under 0.05 eV/Å. Each method was then made self-consistent at that one structure and spin, from HSE06's orbitals. The contact term includes VASP's perturbative term for the core's polarisation at N and Rh, which VASP finds with a GGA's potential in every method. It leaves out the frozen core's polarisation at Si. No zero-field splitting is given, since this method can't give one for spins on heavier atoms or on separate anions. The calculation is scalar-relativistic, with no spin–orbit coupling, and so has no g shift and no orbital term. It has no vibrations either. Nuclear spins, moments and abundances are from EasySpin's table, after Stone (IAEA INDC(NDS)-0658 and 0650).", "lab_check": "For transition-metal guests' own nuclei, the method missed its check against 28 measured couplings: HSE06's median error in a coupling's size was 39%, with 8 within 30%. DD-PBE0's was 39%, r²SCAN's 51% and PBEsol's 48%. Even the 16 d³ and d⁵ ions of V to Fe, which have little orbital moment, were all too small in size in HSE06, by 30 to 57%. The 5 d⁷ and d⁸ ions of Co, Ni and Cu, whose orbital term is left out, were all too large, by 15 to 216%. For nuclei other than transition-metal guests' own, the method passed its check against 73 measured couplings of 45 centres: HSE06's median error in a coupling's size was 7%, with 65 within 30%. DD-PBE0's was 7%, r²SCAN's 10% and PBEsol's 19%. HSE06's median error in 16 measured quadrupole couplings' sizes was 8%, and 58 of 71 centres had the point group of their source's model. Signs weren't checked, and many of the measured values were read from abstracts or from others' tables. Another 8 measured centres have no finished calculation.", "known_error": "In tests in HSE06 on a few centres, the largest coupling of the atom with the most spin changed by up to 7% in a cell twice as large (5 centres, in SiC, AlN, Si₃N₄ and HfO₂), by up to 3% with a higher cutoff and finer grids (9 centres), and by under 1% when relaxed further (10). In the first two of those tests, weaker couplings changed by up to 11% and 6%. All of those were at the Γ point. For five more centres in smaller cells of InGaZnO₄, In₂O₃ and ZnO, three of them at a mean-value point, the higher cutoff and finer grids changed none by over 4%. In narrower gaps the spin reaches further, and the errors are larger: for Se⁺ in Si, in PBEsol, 512 sites on a mesh changed the nearest Si's coupling by about 20%, and a weaker one by over a factor of two. Each PAW file was tested on a few small radicals or free ions, against all-electron X2C in PySCF in the same functional, with the coupling's operator by our own code. Each isotope below has VASP's error in a for the worst test with s-like spin, and for the worst with pure p or d spin, whose a comes from polarisation alone, where there was such a test. Those errors are percentages of the all-electron HSE06 value, and a positive one lies on the side away from zero. With p or d spin, much of r²SCAN's and PBEsol's difference from HSE06 in a is this error in the core's treatment, so b and the atoms' spins compare the functionals more fairly. The field gradients weren't tested in that way. Quadrupole couplings of B, Zn, Ga, Ge and In may be somewhat off. Searching 47 defects again, with three times the random moves, found a state that was over 0.1 eV lower at 5 of their 154 stable charges (3%), all in oxides.", "definitions": "Couplings are for H = S·A·I, with the state's whole spin S, and include the sign of the isotope's magnetic moment. The isotropic part a is the contact term. The axial part b is half of the dipolar principal value of largest size, so an axial tensor has a + 2b along its axis and a − b across it. At g = 2, 28.0 MHz splits a line by 1 mT. Vzz is the electric field gradient's principal value of largest size, and η is |Vxx − Vyy|/|Vzz|. In the methods other than HSE06, b and Vzz are from the principal values whose axes lie nearest to HSE06's. An atom's spin is the net spin, in electrons, of all the space that is nearer to it than to any other atom, so a vacancy's is shared among its neighbours. The parts by angular momentum are those within its PAW sphere, which misses much of a diffuse orbital and can take in some of a neighbour's. Places are in Å from the defect's middle. They and the axes are in the Cartesian frame of the primitive cell below. A small v is a vacancy.", "notes": ["Another state, with S = 0, was relaxed too, and in HSE06 lies 0.19 eV above this one.", "Spin lies in the d shell of Rh. Except in high-spin d⁵ and octahedral d³, the missing orbital term can change its couplings by up to a factor of three, or even their sign."], "structure_in_HSE06": {"in_words": "One Rh lies on a 4-fold site of Si, with 4 N at 1.91 to 2.05 Å.", "atoms_as_element_x_y_z_spin": ["Rh 0.00 0.00 0.00 1.27", "N -0.49 -1.84 0.14 0.19", "N 0.67 0.90 -1.64 0.13", "N -1.82 0.82 0.05 0.04", "N 0.71 0.78 1.75 0.17"]}, "spin_on_all_atoms_by_element": {"HSE06": {"N": 0.63, "Rh": 1.27, "Si": 0.1}, "DD-PBE0": {"N": 0.63, "Rh": 1.27, "Si": 0.1}, "r²SCAN": {"N": 0.67, "Rh": 1.22, "Si": 0.11}, "PBEsol": {"N": 0.74, "Rh": 1.12, "Si": 0.14}}, "isotopes": {"¹⁰³Rh": {"I": "1/2", "γ/2π_MHz/T": -1.348, "natural_abundance_percent": 100.0, "tests_on_radicals": {"with pure d spin": {"all_electron_a_in_HSE06_MHz": 95.3, "VASP's_error_percent": {"HSE06": 2, "r²SCAN": 7, "PBEsol": 1}}}}, "¹⁴N": {"I": "1", "γ/2π_MHz/T": 3.078, "Q_barn": 0.02044, "natural_abundance_percent": 99.632, "tests_on_radicals": {"with s-like spin": {"all_electron_a_in_HSE06_MHz": 127, "VASP's_error_percent": {"HSE06": 2, "r²SCAN": 13, "PBEsol": 5}}, "with pure p spin": {"all_electron_a_in_HSE06_MHz": 26.2, "VASP's_error_percent": {"HSE06": 6, "r²SCAN": 67, "PBEsol": 22}}, "VASP's_error_in_b_in_HSE06_percent": 3}}, "²⁹Si": {"I": "1/2", "γ/2π_MHz/T": -8.465, "natural_abundance_percent": 4.6832, "tests_on_radicals": {"with s-like spin": {"all_electron_a_in_HSE06_MHz": -416, "VASP's_error_percent": {"HSE06": 1, "r²SCAN": -5, "PBEsol": 2}}, "with pure p spin": {"all_electron_a_in_HSE06_MHz": -145, "VASP's_error_percent": {"HSE06": 3, "r²SCAN": -15, "PBEsol": 8}}, "VASP's_error_in_b_in_HSE06_percent": -1}}}, "about_the_shells": "No symmetry was imposed on the runs. The approximate point group has those of the crystal's operations that keep the nearby atoms within 0.07 Å (0.2 Å in a flexible network, if its bonds match), and the main spins and their couplings within 15%, in HSE06 or on a mesh if one was run. Spins and tensors are averaged over it, since the supercell and its k-point often have less symmetry than the defect. Where they split like nuclei by more than that, the group found is too low. A shell is the nuclei of one element that lie about as far from the defect's middle and whose principal values match within about 5% of the largest, by symmetry or by chance. Its values are their mean, and its place, neighbours and axis are those of one of them. Only the defect's own atoms, those with the most spin and the most strongly coupled are given, and none that lies nearly as close to the defect's image in the next cell. The values are for one frozen structure, whose spin can be gathered on fewer atoms than ESR finds. A real centre that hops or tunnels between like distortions shows their average, and one on another of the host's sites may differ.", "approximate_point_group": "C1", "shells": [{"nucleus": "¹⁰³Rh", "count": 1, "role": "the defect's own and the one with the most spin in HSE06", "place_Å": "0.00 0.00 0.00", "neighbours": "4 N at 1.91 to 2.05 Å", "spin_on_each_atom": {"HSE06": 1.266, "DD-PBE0": 1.268, "r²SCAN": 1.221, "PBEsol": 1.117}, "spin_in_its_sphere_in_HSE06": {"s": 0.003, "p": 0.055, "d": 1.134}, "isotropic_a_MHz": {"HSE06": 37.1, "DD-PBE0": 38.7, "r²SCAN": 42.7, "PBEsol": 20.0}, "core's_part_of_a_in_HSE06_MHz": 12.3, "axial_b_MHz": {"HSE06": 17.7, "DD-PBE0": 17.7, "r²SCAN": 15.6, "PBEsol": 15.7}, "principal_values_in_HSE06_MHz": [72.4, 26.8, 12.0], "axis_of_b_in_HSE06": "0.95 -0.31 -0.02"}, {"nucleus": "¹⁴N", "count": 1, "place_Å": "0.71 0.78 1.75", "from_the_nearest_atom_with_the_most_spin_Å": 2.05, "neighbours": "2 Si at 1.65 to 1.66 Å and 1 Rh at 2.05 Å", "spin_on_each_atom": {"HSE06": 0.172, "DD-PBE0": 0.172, "r²SCAN": 0.182, "PBEsol": 0.183}, "spin_in_its_sphere_in_HSE06": {"s": 0.011, "p": 0.1}, "isotropic_a_MHz": {"HSE06": 14.9, "DD-PBE0": 14.9, "r²SCAN": 16.6, "PBEsol": 12.2}, "core's_part_of_a_in_HSE06_MHz": -3.7, "axial_b_MHz": {"HSE06": 3.36, "DD-PBE0": 3.36, "r²SCAN": 3.59, "PBEsol": 3.36}, "principal_values_in_HSE06_MHz": [21.6, 12.5, 10.5], "axis_of_b_in_HSE06": "0.37 0.39 0.84", "quadrupole_coupling_eQVzz/h_MHz": {"HSE06": -1.67, "DD-PBE0": -1.68, "r²SCAN": -1.59, "PBEsol": -1.58}, "η_in_HSE06": 0.18}, {"nucleus": "¹⁴N", "count": 1, "place_Å": "-0.49 -1.84 0.14", "from_the_nearest_atom_with_the_most_spin_Å": 1.91, "neighbours": "2 Si at 1.67 to 1.68 Å and 1 Rh at 1.91 Å", "spin_on_each_atom": {"HSE06": 0.19, "DD-PBE0": 0.19, "r²SCAN": 0.193, "PBEsol": 0.211}, "spin_in_its_sphere_in_HSE06": {"s": 0.007, "p": 0.108}, "isotropic_a_MHz": {"HSE06": 7.8, "DD-PBE0": 7.74, "r²SCAN": 9.71, "PBEsol": 6.07}, "core's_part_of_a_in_HSE06_MHz": -4.26, "axial_b_MHz": {"HSE06": -2.49, "DD-PBE0": -2.49, "r²SCAN": -2.55, "PBEsol": -2.58}, "principal_values_in_HSE06_MHz": [12.7, 7.89, 2.82], "quadrupole_coupling_eQVzz/h_MHz": {"HSE06": -1.73, "DD-PBE0": -1.74, "r²SCAN": -1.73, "PBEsol": -1.47}, "η_in_HSE06": 0.68}, {"nucleus": "¹⁴N", "count": 1, "place_Å": "0.67 0.90 -1.64", "from_the_nearest_atom_with_the_most_spin_Å": 1.99, "neighbours": "2 Si at 1.66 Å and 1 Rh at 1.99 Å", "spin_on_each_atom": {"HSE06": 0.134, "DD-PBE0": 0.133, "r²SCAN": 0.139, "PBEsol": 0.143}, "spin_in_its_sphere_in_HSE06": {"s": 0.006, "p": 0.074}, "isotropic_a_MHz": {"HSE06": 6.82, "DD-PBE0": 6.81, "r²SCAN": 8.12, "PBEsol": 5.01}, "core's_part_of_a_in_HSE06_MHz": -2.88, "axial_b_MHz": {"HSE06": 2.87, "DD-PBE0": 2.87, "r²SCAN": 3.13, "PBEsol": 2.86}, "principal_values_in_HSE06_MHz": [12.6, 4.88, 3.01], "axis_of_b_in_HSE06": "-0.25 -0.63 0.74", "quadrupole_coupling_eQVzz/h_MHz": {"HSE06": -1.65, "DD-PBE0": -1.65, "r²SCAN": -1.56, "PBEsol": -1.52}, "η_in_HSE06": 0.3}, {"nucleus": "²⁹Si", "count": 1, "place_Å": "2.07 1.76 -1.43", "from_the_nearest_atom_with_the_most_spin_Å": 3.07, "neighbours": "4 N at 1.66 to 1.75 Å", "spin_on_each_atom": {"HSE06": 0.012, "DD-PBE0": 0.012, "r²SCAN": 0.012, "PBEsol": 0.015}, "spin_in_its_sphere_in_HSE06": {"s": 0.002, "p": 0.003, "d": 0.005}, "isotropic_a_MHz": {"HSE06": -7.87, "DD-PBE0": -7.92, "r²SCAN": -8.46, "PBEsol": -10.5}, "axial_b_MHz": {"HSE06": -0.72, "DD-PBE0": -0.72, "r²SCAN": -0.73, "PBEsol": -0.74}, "principal_values_in_HSE06_MHz": [-9.32, -7.64, -6.65], "axis_of_b_in_HSE06": "0.95 0.31 0.05"}, {"nucleus": "²⁹Si", "count": 1, "place_Å": "2.06 1.73 1.55", "from_the_nearest_atom_with_the_most_spin_Å": 3.11, "neighbours": "4 N at 1.66 to 1.75 Å", "spin_on_each_atom": {"HSE06": 0.015, "DD-PBE0": 0.015, "r²SCAN": 0.015, "PBEsol": 0.018}, "spin_in_its_sphere_in_HSE06": {"s": 0.001, "p": 0.003, "d": 0.006}, "isotropic_a_MHz": {"HSE06": -6.25, "DD-PBE0": -6.3, "r²SCAN": -6.86, "PBEsol": -9.37}, "axial_b_MHz": {"HSE06": 0.59, "DD-PBE0": 0.59, "r²SCAN": 0.61, "PBEsol": 0.64}, "principal_values_in_HSE06_MHz": [-7.3, -6.39, -5.07], "axis_of_b_in_HSE06": "-0.38 0.92 0.03"}, {"nucleus": "²⁹Si", "count": 1, "place_Å": "0.97 -2.68 0.08", "from_the_nearest_atom_with_the_most_spin_Å": 2.85, "neighbours": "4 N at 1.68 to 1.77 Å", "spin_on_each_atom": {"HSE06": 0.005, "DD-PBE0": 0.005, "r²SCAN": 0.005, "PBEsol": 0.007}, "spin_in_its_sphere_in_HSE06": {"s": -0.001, "d": 0.003}, "isotropic_a_MHz": {"HSE06": 4.47, "DD-PBE0": 4.44, "r²SCAN": 4.54, "PBEsol": 3.25}, "axial_b_MHz": {"HSE06": -0.73, "DD-PBE0": -0.73, "r²SCAN": -0.76, "PBEsol": -0.71}, "principal_values_in_HSE06_MHz": [5.4, 4.99, 3.01], "axis_of_b_in_HSE06": "-0.19 0.98 -0.06"}, {"nucleus": "²⁹Si", "count": 1, "place_Å": "-0.19 0.22 -2.90", "from_the_nearest_atom_with_the_most_spin_Å": 2.91, "neighbours": "4 N at 1.66 to 1.76 Å", "spin_on_each_atom": {"HSE06": 0.017, "DD-PBE0": 0.017, "r²SCAN": 0.018, "PBEsol": 0.022}, "spin_in_its_sphere_in_HSE06": {"s": 0.001, "p": 0.002, "d": 0.006}, "isotropic_a_MHz": {"HSE06": -3.77, "DD-PBE0": -3.8, "r²SCAN": -3.82, "PBEsol": -5.66}, "axial_b_MHz": {"HSE06": 0.51, "DD-PBE0": 0.51, "r²SCAN": 0.52, "PBEsol": 0.58}, "principal_values_in_HSE06_MHz": [-4.67, -3.88, -2.75], "axis_of_b_in_HSE06": "-0.49 0.83 0.26"}], "agreement_between_methods": {"about": "Each is against HSE06. The overlap is 1 − Σ|s − s′|/Σ(|s| + |s′|) over all atoms, and is 1 where their spins are the same. The counts and the mean are over the shells above that have a principal value of 5 MHz or more in HSE06, and the mean is of the changes' sizes, in the principal value whose axis lies nearest to that of HSE06's largest. DD-PBE0 has nearly HSE06's share of exact exchange in this host, so their agreement is little test.", "DD-PBE0": {"overlap_of_the_atoms'_spins": 1.0, "shells_with_the_same_sign_of_a": "7 of 7", "same_strongest_shell": true, "mean_change_in_the_largest_principal_value_percent": 1}, "r²SCAN": {"overlap_of_the_atoms'_spins": 0.98, "shells_with_the_same_sign_of_a": "7 of 7", "same_strongest_shell": true, "mean_change_in_the_largest_principal_value_percent": 9}, "PBEsol": {"overlap_of_the_atoms'_spins": 0.93, "shells_with_the_same_sign_of_a": "7 of 7", "same_strongest_shell": true, "mean_change_in_the_largest_principal_value_percent": 23}}, "host_crystal": {"space_group": "P6_3/m", "primitive_cell_Å": ["0.0000 0.0000 -2.9061", "3.8027 -6.5865 0.0000", "-7.6055 0.0000 0.0000"], "supercell_matrix": [[0, 2, 1], [0, 1, -1], [-4, -1, 0]], "nearest_image_Å": 13.2}, "run_times": ["a rough start in PBEsol or PBEsol+U, an HSE06 relaxation, and the couplings in HSE06 and then in the three other methods, in VASP (168 atoms): 4,181 s on 16 vCPUs (AMD EPYC).", "a rough start in PBEsol or PBEsol+U and an HSE06 relaxation of the other state, in VASP (168 atoms): 1,345 s on 16 vCPUs (AMD EPYC)."]}